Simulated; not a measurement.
{"formula": "AgBiSe3", "space_group": "Cmcm", "property": "optical response and colour of a metal", "method": {"name": "r²SCAN+rVV10", "program": "dft", "known_error": "In our tests on 21 metals, its reflectance near 633 nm missed the measured one by 4 percentage points in the median, but by 19 to 28 in copper, TiN and AuAl₂, and in an earlier test by 38 in VN."}, "notes": ["The spectrum is that of independent particles, without local fields or spin–orbit coupling. The free electrons' damping isn't calculated, but taken as 0.1 eV. The transitions between bands are smeared by 0.1 eV, and their lifetimes, which would smooth peaks and dips, are left out.", "A reflectance is a flat surface's at normal incidence, and the colour is that of its mirror reflection in daylight. They and ε are means over polarisations. The film is free-standing and has that mean ε, and the sunlight is AM1.5G. The sphere is far smaller than the wavelength, and a value for a range is a mean over photon energy. The dip is the lowest clear local minimum from 390 to 750 nm, and its place is only rough.", "r²SCAN+rVV10 puts the filled d bands of Ag too high, so any transitions from them begin too low, in a true metal by some tenths of an eV.", "The remaining notes are on the crystal's structure and ground state.", "r²SCAN+rVV10 puts Cu's and Ag's filled d levels too high, so such a compound's gap is typically 0.6 to 1.1 eV too narrow, and can close."], "caution": "Some of these results are doubtful; see the notes after them.", "values": {"unscreened_plasma_energy_of_free_electrons_eV": null, "polarisation_of_plasmon_and_onset": "none, as they are those of the mean ε", "lowest_plasmon_eV": null, "interband_onset_eV": null, "reflectance_percent": {"450 nm": 46, "550 nm": 42, "633 nm": 42, "650 nm": 42}, "permittivity_at_633_nm": {"ε1": 9.8, "ε2": 12}, "dip_in_reflectance": {"wavelength_nm": 690, "reflectance_percent": 41}, "interband_ε2": {"0.5 eV": 21, "0.75 eV": 21, "1 eV": 16, "1.25 eV": 20, "1.5 eV": 19, "2 eV": 13, "3 eV": 18, "5 eV": 6.7}, "colour_CIELAB": {"L*": 71, "a*": 2, "b*": -4, "C*": 5}, "sunlight_absorbed_by_an_opaque_piece_percent": 54, "daylight_through_a_10_nm_film_percent": 31, "width_of_hyperbolic_range_eV": 0.0, "absorption_of_a_small_sphere_in_water_um2_per_um3": {"400 to 700 nm": 11, "700 to 1350 nm": 4.8}, "mean_interband_ε2_from_800_to_2500_nm": 19}, "structure": {"cell": {"a": 4.119, "b": 14.316, "c": 8.6}, "sites": [["Ag", "4a", 0, 0, 0], ["Bi", "4c", 0, 0.2591, 0.25], ["Se", "4c", 0, 0.8956, 0.25], ["Se", "8f", 0, 0.3763, 0.61]], "relaxed_in": "r²SCAN+rVV10", "starting_structure": "a calculated one from the Alexandria database"}, "ground_state": {"method": "r²SCAN+rVV10", "program": "dft", "energy_above_hull_meV_per_atom": 104, "magnetic_order": "none"}, "notes_on_the_results": {"notes": ["In this method it is a semimetal, whose few free carriers depend on how the Fermi level is smeared. Their plasma energy comes out about 0.9 eV (1.1 along a, 0.9 along b and 0.6 along c), which is too rough to count as a value, and the plasmon gets none either.", "Up to 8 eV, the mean ε₂ of the transitions between bands has local peaks of 22 at 0.6 eV, 20 at 1.4 eV and 19 at 2.9 eV. It is already over 1 at 0.3 eV, the lowest energy that is looked at, so no onset is given.", "At 633 nm, depending on the polarisation, it reflects 43% along a, 39% along b and 44% along c, a contrast of 5 points.", "The absorption of a small sphere of it in water has no strong, clear peak between 0.5 and 5 eV, but rises to 71 μm² per μm³ by 5 eV. The sphere's plasmon needs ε₁ near −3.5 and a small ε₂.", "From 4.78 eV to 7.66 eV, ε₁ is negative for one polarisation and positive for another, and that is the widest of several such stretches. But to count as hyperbolic it has to be larger in size than ε₂ in both, and no such range is 0.05 eV wide. Within that stretch it comes nearest at 5.68 eV, where ε is −2.8 + 3.9i along a, −2.8 + 4.4i along b and 1.4 + 5.8i along c.", "The remaining notes are on the crystal's structure and ground state.", "The crystal's relaxation began in space group P2_1/m with 10 atoms in the primitive cell, and ended within 0.03 Å of the higher symmetry of space group Cmcm.", "Spin–orbit coupling takes the ground state's density of states at the Fermi level from 0.07 to 0.11 per eV per atom."]}, "run_times": {"this_property": ["r²SCAN+rVV10 single point with independent-particle optics (10 atoms, 264 k-points, 132-point k-mesh for the optics, 153 bands, k·p interpolation between the k-points): 47 s on 16 vCPUs (AMD EPYC)."]}}